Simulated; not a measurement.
{"film": "amorphous Ga–Zn oxide (Ga:Zn = 1:1)", "defect": "an oxygen vacancy", "method": "Plane-wave PAW DFT in VASP 6.6.1, with the potentials In_d, Ga_d_GW, Zn, O and H, at 450 eV, in a periodic amorphous cell of about 72 metal atoms, made self-consistent at the one k-point (¼, ¼, ¼). Each run begins with a rough one in PBEsol, which in a charged cell gives a BRMIX warning, as it starts from neutral atoms. Every run is a single point at a structure that r²SCAN relaxed in our DFT code, in a cell that a learned potential had quenched. A defect's structure is a minimum from a search about one site. It needn't be the lowest there, nor its charge the stable one. The cell has one defect for about 100 O, and a uniform background cancels any charge. Its O are matched to the perfect film's by the least movement, which also names any vacant site, and a distance from the defect is from the nearest of that site and its H. r²SCAN and LAK are meta-GGAs, and HSE06 is a screened hybrid. A quadrupole coupling, as NMR sees it, is C_Q = eQV_zz/h, where V_zz is the largest principal value in size of the electric field gradient at the nucleus, with the atoms at rest and no spin. η is that tensor's asymmetry, from 0 to 1, and near 1 the sign of C_Q means little. Q is 2.85783 for ²H, −25.58 for ¹⁷O, 772 for ¹¹⁵In, 107 for ⁷¹Ga and 122 for ⁶⁷Zn, in mb (Pyykkö, Mol. Phys. 116, 1328, 2018), the last good to 8%. The cores are frozen, so their polarisation is left out. The atoms described are any H, any hydroxyl's O, the nearest metal to any H on metal and, where electrons are trapped, the nearby metal or pair of metals whose spheres gain most s electrons in r²SCAN. Beside an H, those must also match the metals that hold the electrons in our DFT code. If that leaves no O or no metal, the most changed one is added, which is that within 4 Å whose 1s level the defect moves most, up or down. In, Ga and Zn count as bonded to O within 2.65, 2.35 and 2.5 Å, and to H within 2.45, 2.2 and 2.25, and H to O within 1.3.", "film's_making": "The film is modelled by 8 cubic, periodic and stoichiometric cells of 162 atoms, with no surface and no hydrogen of their own. A learned potential cooled each from a melt, at 10 K/ps from 1,900 to 700 K, at no pressure. r²SCAN relaxed the cells to zero pressure, though a cube keeps a shear stress of about 1 GPa, and aged them: it put a vacancy (neutral, and +2) or a proton at each O, or a hydride beside each metal atom, relaxed, undid that and relaxed again, and kept any form that was over 0.04 eV lower with no O–O or metal–metal bond. A wider search can still find lower ones. A sputtered or ALD film isn't made so, and its structure may differ.", "known_errors": "Against PySCF's r²SCAN with all electrons in 11 small molecules, the gradients at In, Ga and Zn were on average 10 to 12% too small with the usual potentials, and 2 to 4% with semicore ones, which free the next s and p shells. With either they were about 4% too small at O, and 3% too large at H. In four cells of amorphous InGaZnO₄, semicore potentials raised In's by 10%, Ga's by 9% and Zn's by 4%. No value here is corrected for that. In five defects' cells with the usual potentials, a cutoff of 600 eV or four k-points moved an element's in r²SCAN by under 1% on average. No larger cell was tried, and no second code has repeated a film.", "lab_check": "Against seven measured couplings of Zn, Ga and O in crystalline oxides and hydroxides, r²SCAN's median miss was 20%, which misses our bar of 15%, LAK's 20% and HSE06's 18%. r²SCAN's were 20 to 26% too small at three Ga, 43% at the one Zn, and up to 17% too large at three O. With semicore potentials, which we tried afterwards, its median miss was 18%. We found none at In or H, or in a film.", "series": "Quadrupole couplings: oxygen vacancies in amorphous Ga–Zn oxide (Ga:Zn = 1:1)", "cell": {"name": "cell 1, site 138", "atoms_with_no_defect": "Ga36 Zn36 O90", "side_Å": 12.61, "film's_density_g/cm³": 5.17}, "charge": "0", "metals_about_the_vacant_site_in_the_perfect_film": "Ga2Zn2", "atoms_within_4_Å_of_the_defect_or_described_below,_by_their_numbers_in_this_cell,_xyz_in_Å": "the vacant site: 0.00 0.00 0.00; Zn 63: -0.95 -0.83 -1.21; Ga 23: 0.47 1.31 -1.10; Ga 13: -1.48 0.53 0.96; O 123: 1.87 1.76 0.06; Zn 65: 0.53 -1.26 2.26; O 117: -2.73 0.06 -0.26; O 136: -1.24 -0.54 2.46; O 74: -1.30 -2.61 -0.51; Zn 39: 2.97 0.16 0.71; O 100: -1.42 2.22 1.59; O 87: -0.71 2.63 -1.52; O 99: 2.09 -0.17 2.49; O 126: 1.06 1.07 -2.90; O 114: -1.23 -0.56 -3.20; O 135: 1.04 -2.96 1.55; O 98: 3.40 -0.47 -1.28; Zn 70: -1.73 3.38 -0.06", "nuclei": [{"nucleus": "¹⁷O of atom 136", "is": "the most changed O within 4 Å", "neighbours_(and_how_many_O_each_metal_has)": "Ga at 1.85 Å (3 O), Ga at 1.88 Å (4 O), Zn at 1.92 Å (3 O)", "from_the_defect_Å": 2.8, "in_the_perfect_film": "Ga at 1.84 Å (4 O), Ga at 1.85 Å (4 O), Zn at 1.98 Å (4 O)", "moved_from_there_Å": 0.04, "in_the_perfect_film_in_r²SCAN": {"C_Q_MHz": 5.73, "η": 0.52}, "C_Q_MHz": {"r²SCAN": 6.36, "LAK": 5.97, "HSE06": 6.54}, "η": {"r²SCAN": 0.46, "LAK": 0.45, "HSE06": 0.47}}, {"nucleus": "⁷¹Ga of atom 23", "is": "a metal with a share of the trapped electrons", "neighbours": "O at 1.82, 1.88 and 1.91 Å; nearest metal Zn at 2.57 Å", "from_the_defect_Å": 1.77, "in_the_perfect_film": "O at 1.81, 1.83, 1.87 and 1.92 Å; nearest metal Zn at 3.03 Å", "moved_from_there_Å": 0.23, "s_electrons_gained_in_r²SCAN": 0.06, "in_the_perfect_film_in_r²SCAN": {"C_Q_MHz": -19.9, "η": 0.38}, "C_Q_MHz": {"r²SCAN": -11.6, "LAK": -11.3, "HSE06": -12.3}, "η": {"r²SCAN": 0.52, "LAK": 0.61, "HSE06": 0.46}}, {"nucleus": "⁶⁷Zn of atom 63", "is": "a metal with a share of the trapped electrons", "neighbours": "O at 1.94, 2.03 and 2.20 Å; nearest metal Ga at 2.57 Å", "from_the_defect_Å": 1.75, "in_the_perfect_film": "O at 1.92, 1.96, 2.00 and 2.16 Å; nearest metal Ga at 2.84 Å", "moved_from_there_Å": 0.25, "s_electrons_gained_in_r²SCAN": 0.06, "in_the_perfect_film_in_r²SCAN": {"C_Q_MHz": 26.1, "η": 0.43}, "C_Q_MHz": {"r²SCAN": 19.8, "LAK": 20.8, "HSE06": 20.9}, "η": {"r²SCAN": 0.79, "LAK": 0.75, "HSE06": 0.76}}], "other_atoms_within_4_Å": {"columns": "the atom (and its neighbours), its distance from the defect in Å, C_Q in MHz in the perfect film in r²SCAN, the same here in r²SCAN, LAK and HSE06, and η here in r²SCAN", "rows": ["Ga 13 (3 O, was 4 O) 1.84 24.6 29.6 28.7 30.6 0.75", "O 123 (Ga2Zn) 2.57 6.08 5.93 5.58 6.14 0.78", "Zn 65 (3 O, was 4 O) 2.64 29.2 53.3 54.3 53.5 0.05", "O 117 (Ga2Zn) 2.74 4.68 -4.31 -4.00 -4.54 0.94", "O 74 (GaZn2) 2.96 5.72 6.05 5.61 6.23 0.17", "Zn 39 (5 O) 3.05 15.8 16.0 16.3 16.2 0.59", "O 100 (Ga2Zn) 3.08 4.98 4.93 4.50 5.21 0.77", "O 87 (GaZn2) 3.12 -4.60 -4.62 -4.39 4.75 0.96", "O 99 (Zn4) 3.26 1.50 1.59 1.54 1.60 0.53", "O 126 (Ga2Zn) 3.27 -5.19 -4.59 -4.41 -4.76 0.91", "O 114 (Ga2Zn) 3.47 6.06 6.03 5.63 6.21 0.60", "O 135 (GaZn3) 3.50 -1.87 2.12 2.12 2.17 0.09", "O 98 (Ga2Zn2) 3.67 -3.47 -3.26 -3.08 -3.37 0.27", "Zn 70 (4 O) 3.80 -18.1 -17.9 -18.0 -18.5 0.39"]}, "run_times": ["r²SCAN ground state, with core levels and field gradients, in VASP, 2 runs (161 to 162 atoms): 424 to 800 s each on 16 vCPUs (AMD EPYC).", "LAK ground state, with core levels and field gradients, in VASP (161 atoms): 668 s on 16 vCPUs (AMD EPYC).", "HSE06 ground state, with core levels and field gradients, in VASP (161 atoms): 3,250 s on 16 vCPUs (AMD EPYC)."]}